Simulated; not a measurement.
{"material": "amorphous Ca₀.₇Si₀.₃O₀.₉₅N₀.₂₄ on GaN", "family": "amorphous insulators on GaN and silicon carbide", "design": {"channel": "GaN", "host": "Ca", "guest": "Si", "share": 0.3, "nitrogen": 0.2}, "what": "one periodic stack of amorphous Ca₀.₇Si₀.₃O₀.₉₅N₀.₂₄ and GaN(0001), with two interfaces", "formula": "Ca40Ga120H18N136O59Si17", "method": "Quenched from the melt with the learned potential PET-MAD, and partly relaxed in r²SCAN with the channel's inner planes held. The barriers use this stack's line-up, HSE06 edges for the channel, and dielectric-dependent PBE0 edges for the vibrating glass. The channel is two mirrored halves, whose backs are capped with hydrogen and face each other across a gap.", "check_against_measurements": {"summary": "Barriers for holes were compared with 18 photoemission values from three groups, mostly of simple oxides on GaN. A change of insulator within one group's values was 0.63 eV off, against 1.03 eV for predicting no change, but among the metal oxides alone it was hardly better than predicting no change. Barriers for electrons failed the same check (1.6 eV off, no better than no change), and oxynitrides, the interface's own dipole and the other properties are unchecked.", "properties": {"barrier for holes": {"bar": "missed, with an error in a change of 0.63 eV, where 0.5 was allowed and predicting no change gives 1.03", "least_change_taken_as_resolved": "0.65 eV"}}, "failed": {"barrier for electrons": "an error in a change of 1.63 eV, against a bar of 0.50 and 1.60 for predicting no change"}}, "known_limit": "Against 12 measured cases on GaN and SiC, ten of this method's conduction edges were within about 0.8 eV, as often high as low. MgO's was about 3 eV too low, and that of an oxide of Al and Ti 1.5 eV too high. So a change in the barrier for electrons between insulators was no better than predicting none.", "caveats": ["By our own rule, a cell is partly crystallised if its cations' strongest Bragg peak is over half a perfect crystal's. Glassy ones have 0.15 to 0.4 of it, and some lie between.", "The hybrid's gaps of these glasses can miss those of real films by about 2 eV either way. Silica's is 9.9 eV against a measured 8.9 (Afanas'ev and Stesmans, 2000), and MgO's barriers on GaN are 2.3 eV for holes and 0.1 for electrons, against a measured 1.2 and 2.8 (Supardan and colleagues, 2019)."], "quench_ps": 13.8, "partly_crystallised": false, "strongest_bragg_peak_of_the_cations": 0.203, "barriers_ev": {"electrons": 1.279, "holes": 0.381}, "r2scan_gap_at_one_k_point_ev": 1.509, "largest_force_left_ev_angstrom": 0.102, "structure_from_learned_potential": {"lattice_angstrom": [[9.567, 5.524, 0.0], [-9.567, 5.524, 0.0], [0.0, 0.0, 50.428]], "sites_fractional": [["Ga", 0.0049, 0.51, 0.5558], ["Ga", 0.1914, 0.837, 0.5569], ["Ga", 0.0076, 0.9941, 0.5555], ["Ga", 0.1544, 0.3209, 0.5572], ["Ga", 0.3427, 0.6615, 0.5617], ["Ga", 0.341, 0.1828, 0.5569], ["Ga", 0.5037, 0.4953, 0.5583], ["Ga", 0.6691, 0.8308, 0.5562], ["Ga", 0.4731, 0.9895, 0.5565], ["Ga", 0.6654, 0.3298, 0.5591], ["Ga", 0.8368, 0.6675, 0.5473], ["Ga", 0.8163, 0.1522, 0.5581], ["N", 0.179, 0.6649, 0.5441], ["N", 0.3293, 0.0125, 0.541], ["N", 0.1656, 0.1646, 0.5429], ["N", 0.3314, 0.4914, 0.5458], ["N", 0.5016, 0.8317, 0.5453], ["N", 0.5097, 0.3399, 0.5426], ["N", 0.6673, 0.6662, 0.5431], ["N", 0.8363, 0.9963, 0.5447], ["N", 0.6538, 0.1571, 0.545], ["N", 0.8327, 0.497, 0.5433], ["N", 0.0116, 0.8275, 0.5427], ["N", 0.9875, 0.3296, 0.5454], ["Ga", 0.1693, 0.6668, 0.5054], ["Ga", 0.3332, 0.0023, 0.5038], ["Ga", 0.168, 0.1672, 0.5049], ["Ga", 0.3328, 0.4991, 0.5065], ["Ga", 0.499, 0.8327, 0.5058], ["Ga", 0.5011, 0.3339, 0.505], ["Ga", 0.6636, 0.6659, 0.5039], ["Ga", 0.8338, 0.0001, 0.5053], ["Ga", 0.6644, 0.1654, 0.5059], ["Ga", 0.8326, 0.4962, 0.5041], ["Ga", 0.0045, 0.8353, 0.5038], ["Ga", 0.9983, 0.3323, 0.5059], ["N", 0.0, 0.5, 0.4922], ["N", 0.1667, 0.8333, 0.4922], ["N", 0.0, 0.0, 0.4922], ["N", 0.1667, 0.3333, 0.4922], ["N", 0.3333, 0.6667, 0.4922], ["N", 0.3333, 0.1667, 0.4922], ["N", 0.5, 0.5, 0.4922], ["N", 0.6667, 0.8333, 0.4922], ["N", 0.5, 0.0, 0.4922], ["N", 0.6667, 0.3333, 0.4922], ["N", 0.8333, 0.6667, 0.4922], ["N", 0.8333, 0.1667, 0.4922], ["Ga", 0.0, 0.5, 0.4534], ["Ga", 0.1667, 0.8333, 0.4534], ["Ga", 0.0, 0.0, 0.4534], ["Ga", 0.1667, 0.3333, 0.4534], ["Ga", 0.3333, 0.6667, 0.4534], ["Ga", 0.3333, 0.1667, 0.4534], ["Ga", 0.5, 0.5, 0.4534], ["Ga", 0.6667, 0.8333, 0.4534], ["Ga", 0.5, 0.0, 0.4534], ["Ga", 0.6667, 0.3333, 0.4534], ["Ga", 0.8333, 0.6667, 0.4534], ["Ga", 0.8333, 0.1667, 0.4534], ["N", 0.1667, 0.6667, 0.4407], ["N", 0.3333, 1.0, 0.4407], ["N", 0.1667, 0.1667, 0.4407], ["N", 0.3333, 0.5, 0.4407], ["N", 0.5, 0.8333, 0.4407], ["N", 0.5, 0.3333, 0.4407], ["N", 0.6667, 0.6667, 0.4407], ["N", 0.8333, 1.0, 0.4407], ["N", 0.6667, 0.1667, 0.4407], ["N", 0.8333, 0.5, 0.4407], ["N", 0.0, 0.8333, 0.4407], ["N", 1.0, 0.3333, 0.4407], ["Ga", 0.1667, 0.6667, 0.4019], ["Ga", 0.3333, 1.0, 0.4019], ["Ga", 0.1667, 0.1667, 0.4019], ["Ga", 0.3333, 0.5, 0.4019], ["Ga", 0.5, 0.8333, 0.4019], ["Ga", 0.5, 0.3333, 0.4019], ["Ga", 0.6667, 0.6667, 0.4019], ["Ga", 0.8333, 1.0, 0.4019], ["Ga", 0.6667, 0.1667, 0.4019], ["Ga", 0.8333, 0.5, 0.4019], ["Ga", 0.0, 0.8333, 0.4019], ["Ga", 1.0, 0.3333, 0.4019], ["N", 0.0, 0.5, 0.3892], ["N", 0.1667, 0.8333, 0.3892], ["N", 0.0, 0.0, 0.3892], ["N", 0.1667, 0.3333, 0.3892], ["N", 0.3333, 0.6667, 0.3892], ["N", 0.3333, 0.1667, 0.3892], ["N", 0.5, 0.5, 0.3892], ["N", 0.6667, 0.8333, 0.3892], ["N", 0.5, 0.0, 0.3892], ["N", 0.6667, 0.3333, 0.3892], ["N", 0.8333, 0.6667, 0.3892], ["N", 0.8333, 0.1667, 0.3892], ["Ga", 0.0, 0.5, 0.3504], ["Ga", 0.1667, 0.8333, 0.3504], ["Ga", 0.0, 0.0, 0.3504], ["Ga", 0.1667, 0.3333, 0.3504], ["Ga", 0.3333, 0.6667, 0.3504], ["Ga", 0.3333, 0.1667, 0.3504], ["Ga", 0.5, 0.5, 0.3504], ["Ga", 0.6667, 0.8333, 0.3504], ["Ga", 0.5, 0.0, 0.3504], ["Ga", 0.6667, 0.3333, 0.3504], ["Ga", 0.8333, 0.6667, 0.3504], ["Ga", 0.8333, 0.1667, 0.3504], ["N", 0.1667, 0.6667, 0.3377], ["N", 0.3333, 1.0, 0.3377], ["N", 0.1667, 0.1667, 0.3377], ["N", 0.3333, 0.5, 0.3377], ["N", 0.5, 0.8333, 0.3377], ["N", 0.5, 0.3333, 0.3377], ["N", 0.6667, 0.6667, 0.3377], ["N", 0.8333, 1.0, 0.3377], ["N", 0.6667, 0.1667, 0.3377], ["N", 0.8333, 0.5, 0.3377], ["N", 0.0, 0.8333, 0.3377], ["N", 1.0, 0.3333, 0.3377], ["H", 0.3333, 1.0, 0.3175], ["H", 0.1667, 0.1667, 0.3175], ["H", 0.3333, 0.5, 0.3175], ["H", 0.5, 0.8333, 0.3175], ["H", 0.6667, 0.6667, 0.3175], ["H", 0.6667, 0.1667, 0.3175], ["H", 0.8333, 0.5, 0.3175], ["H", 0.0, 0.8333, 0.3175], ["H", 1.0, 0.3333, 0.3175], ["Ga", 0.0068, 0.5088, 0.9989], ["Ga", 0.1652, 0.8381, 0.0014], ["Ga", 0.9999, 0.0017, 0.9988], ["Ga", 0.1644, 0.3328, 0.9963], ["Ga", 0.3334, 0.6717, 0.0016], ["Ga", 0.336, 0.167, 0.9972], ["Ga", 0.5017, 0.5005, 0.9978], ["Ga", 0.6653, 0.832, 0.9977], ["Ga", 0.4977, 0.9981, 0.0023], ["Ga", 0.6645, 0.3333, 0.0018], ["Ga", 0.8318, 0.6713, 0.0002], ["Ga", 0.8318, 0.1664, 0.0072], ["N", 0.1658, 0.6698, 0.0138], ["N", 0.3323, 0.0012, 0.0136], ["N", 0.1693, 0.171, 0.0111], ["N", 0.3303, 0.4998, 0.0109], ["N", 0.5018, 0.8341, 0.0132], ["N", 0.4991, 0.335, 0.0128], ["N", 0.664, 0.6674, 0.0128], ["N", 0.8317, 0.9992, 0.0127], ["N", 0.6662, 0.1675, 0.0145], ["N", 0.8361, 0.5013, 0.0114], ["N", 0.9985, 0.836, 0.0133], ["N", 0.0004, 0.3372, 0.0111], ["Ga", 0.1667, 0.6674, 0.052], ["Ga", 0.3327, 0.0008, 0.0517], ["Ga", 0.1679, 0.1675, 0.0502], ["Ga", 0.3335, 0.4993, 0.0504], ["Ga", 0.501, 0.8332, 0.0517], ["Ga", 0.4986, 0.3335, 0.0511], ["Ga", 0.6656, 0.6662, 0.051], ["Ga", 0.833, 0.9971, 0.0519], ["Ga", 0.6653, 0.1669, 0.0531], ["Ga", 0.8342, 0.5008, 0.051], ["Ga", 0.9998, 0.8337, 0.0516], ["Ga", 0.003, 0.3362, 0.0516], ["N", 0.0, 0.5, 0.0642], ["N", 0.1667, 0.8333, 0.0642], ["N", 0.0, 0.0, 0.0642], ["N", 0.1667, 0.3333, 0.0642], ["N", 0.3333, 0.6667, 0.0642], ["N", 0.3333, 0.1667, 0.0642], ["N", 0.5, 0.5, 0.0642], ["N", 0.6667, 0.8333, 0.0642], ["N", 0.5, 0.0, 0.0642], ["N", 0.6667, 0.3333, 0.0642], ["N", 0.8333, 0.6667, 0.0642], ["N", 0.8333, 0.1667, 0.0642], ["Ga", 0.0, 0.5, 0.103], ["Ga", 0.1667, 0.8333, 0.103], ["Ga", 0.0, 0.0, 0.103], ["Ga", 0.1667, 0.3333, 0.103], ["Ga", 0.3333, 0.6667, 0.103], ["Ga", 0.3333, 0.1667, 0.103], ["Ga", 0.5, 0.5, 0.103], ["Ga", 0.6667, 0.8333, 0.103], ["Ga", 0.5, 0.0, 0.103], ["Ga", 0.6667, 0.3333, 0.103], ["Ga", 0.8333, 0.6667, 0.103], ["Ga", 0.8333, 0.1667, 0.103], ["N", 0.1667, 0.6667, 0.1157], ["N", 0.3333, 1.0, 0.1157], ["N", 0.1667, 0.1667, 0.1157], ["N", 0.3333, 0.5, 0.1157], ["N", 0.5, 0.8333, 0.1157], ["N", 0.5, 0.3333, 0.1157], ["N", 0.6667, 0.6667, 0.1157], ["N", 0.8333, 1.0, 0.1157], ["N", 0.6667, 0.1667, 0.1157], ["N", 0.8333, 0.5, 0.1157], ["N", 0.0, 0.8333, 0.1157], ["N", 1.0, 0.3333, 0.1157], ["Ga", 0.1667, 0.6667, 0.1545], ["Ga", 0.3333, 1.0, 0.1545], ["Ga", 0.1667, 0.1667, 0.1545], ["Ga", 0.3333, 0.5, 0.1545], ["Ga", 0.5, 0.8333, 0.1545], ["Ga", 0.5, 0.3333, 0.1545], ["Ga", 0.6667, 0.6667, 0.1545], ["Ga", 0.8333, 1.0, 0.1545], ["Ga", 0.6667, 0.1667, 0.1545], ["Ga", 0.8333, 0.5, 0.1545], ["Ga", 0.0, 0.8333, 0.1545], ["Ga", 1.0, 0.3333, 0.1545], ["N", 0.0, 0.5, 0.1672], ["N", 0.1667, 0.8333, 0.1672], ["N", 0.0, 0.0, 0.1672], ["N", 0.1667, 0.3333, 0.1672], ["N", 0.3333, 0.6667, 0.1672], ["N", 0.3333, 0.1667, 0.1672], ["N", 0.5, 0.5, 0.1672], ["N", 0.6667, 0.8333, 0.1672], ["N", 0.5, 0.0, 0.1672], ["N", 0.6667, 0.3333, 0.1672], ["N", 0.8333, 0.6667, 0.1672], ["N", 0.8333, 0.1667, 0.1672], ["Ga", 0.0, 0.5, 0.206], ["Ga", 0.1667, 0.8333, 0.206], ["Ga", 0.0, 0.0, 0.206], ["Ga", 0.1667, 0.3333, 0.206], ["Ga", 0.3333, 0.6667, 0.206], ["Ga", 0.3333, 0.1667, 0.206], ["Ga", 0.5, 0.5, 0.206], ["Ga", 0.6667, 0.8333, 0.206], ["Ga", 0.5, 0.0, 0.206], ["Ga", 0.6667, 0.3333, 0.206], ["Ga", 0.8333, 0.6667, 0.206], ["Ga", 0.8333, 0.1667, 0.206], ["N", 0.1667, 0.6667, 0.2187], ["N", 0.3333, 1.0, 0.2187], ["N", 0.1667, 0.1667, 0.2187], ["N", 0.3333, 0.5, 0.2187], ["N", 0.5, 0.8333, 0.2187], ["N", 0.5, 0.3333, 0.2187], ["N", 0.6667, 0.6667, 0.2187], ["N", 0.8333, 1.0, 0.2187], ["N", 0.6667, 0.1667, 0.2187], ["N", 0.8333, 0.5, 0.2187], ["N", 0.0, 0.8333, 0.2187], ["N", 1.0, 0.3333, 0.2187], ["H", 0.3333, 1.0, 0.2389], ["H", 0.1667, 0.1667, 0.2389], ["H", 0.3333, 0.5, 0.2389], ["H", 0.5, 0.8333, 0.2389], ["H", 0.6667, 0.6667, 0.2389], ["H", 0.6667, 0.1667, 0.2389], ["H", 0.8333, 0.5, 0.2389], ["H", 0.0, 0.8333, 0.2389], ["H", 1.0, 0.3333, 0.2389], ["N", 0.7672, 0.0605, 0.9014], ["O", 0.8219, 0.9589, 0.7084], ["Ca", 0.9511, 0.3353, 0.6061], ["O", 0.3, 0.3504, 0.8501], ["Ca", 0.0766, 0.7603, 0.8812], ["Ca", 0.5403, 0.4557, 0.8422], ["Si", 0.873, 0.1151, 0.8753], ["O", 0.0001, 0.0037, 0.9635], ["N", 0.3878, 0.3796, 0.7983], ["O", 0.7741, 0.1147, 0.595], ["Ca", 0.9922, 0.6616, 0.7058], ["Ca", 0.6585, 0.1855, 0.8872], ["N", 0.5134, 0.3262, 0.6422], ["Ca", 0.9881, 0.838, 0.9383], ["Ca", 0.8714, 0.1689, 0.7301], ["O", 0.6561, 0.3031, 0.9652], ["Ca", 0.3131, 0.9932, 0.9107], ["Si", 0.306, 0.68, 0.8991], ["O", 0.8996, 0.0664, 0.7685], ["Ca", 0.3366, 0.5273, 0.9436], ["N", 0.6791, 0.9203, 0.8019], ["Si", 0.5346, 0.6518, 0.6083], ["Ca", 0.4264, 0.7166, 0.812], ["N", 0.2988, 0.7151, 0.8659], ["Ca", 0.0273, 0.0784, 0.6862], ["Si", 0.0421, 0.8828, 0.655], ["O", 0.3205, 0.6709, 0.77], ["N", 0.3808, 0.6452, 0.5995], ["O", 0.8405, 0.3826, 0.908], ["Ca", 0.6652, 0.8579, 0.6711], ["Ca", 0.1971, 0.6718, 0.6184], ["O", 0.8267, 0.6685, 0.9644], ["Si", 0.0037, 0.3918, 0.6635], ["O", 0.5595, 0.6676, 0.6408], ["Si", 0.6864, 0.3786, 0.7938], ["Si", 0.1839, 0.7006, 0.9512], ["O", 0.8805, 0.9913, 0.8581], ["Ca", 0.3114, 0.0655, 0.8162], ["Ca", 0.1769, 0.1615, 0.9423], ["O", 0.3152, 0.6931, 0.9651], ["Si", 0.3304, 0.2687, 0.7176], ["O", 0.4252, 0.1989, 0.7106], ["Ca", 0.1328, 0.0953, 0.8673], ["N", 0.6717, 0.3464, 0.5964], ["Ca", 0.6142, 0.0602, 0.8229], ["O", 0.1252, 0.0067, 0.9087], ["O", 0.3337, 0.3727, 0.6946], ["O", 0.9648, 0.5423, 0.8669], ["O", 0.5893, 0.9884, 0.6483], ["O", 0.008, 0.55, 0.5922], ["N", 0.6932, 0.7996, 0.7544], ["O", 0.6601, 0.8325, 0.9621], ["O", 0.3784, 0.8912, 0.8209], ["O", 0.7187, 0.5205, 0.8092], ["O", 0.9128, 0.7909, 0.7291], ["Ca", 0.127, 0.2073, 0.7675], ["Ca", 0.8407, 0.5733, 0.6129], ["Ca", 0.2119, 0.0038, 0.6064], ["O", 0.5252, 0.9766, 0.8637], ["Si", 0.5211, 0.3445, 0.6076], ["O", 0.3424, 0.6806, 0.7191], ["Ca", 0.479, 0.6221, 0.7418], ["O", 0.3322, 0.138, 0.7693], ["Ca", 0.5314, 0.9102, 0.6077], ["N", 0.8463, 0.6364, 0.9063], ["O", 0.5006, 0.5047, 0.9616], ["O", 0.1693, 0.1442, 0.7235], ["O", 0.8341, 0.3822, 0.7894], ["O", 0.4691, 0.7289, 0.9094], ["O", 0.0708, 0.3482, 0.7453], ["Ca", 0.1759, 0.4592, 0.7086], ["O", 0.6667, 0.0464, 0.7529], ["O", 0.3867, 0.3692, 0.7448], ["Ca", 0.599, 0.9424, 0.9341], ["O", 0.1082, 0.6546, 0.7418], ["O", 0.8642, 0.3535, 0.6466], ["N", 0.2653, 0.9655, 0.8616], ["O", 0.0991, 0.2735, 0.592], ["O", 0.6538, 0.6855, 0.7046], ["Ca", 0.5058, 0.108, 0.7463], ["Si", 0.8312, 0.5003, 0.8884], ["Ca", 0.9963, 0.3211, 0.9218], ["N", 0.3624, 0.1588, 0.9606], ["Ca", 0.8346, 0.3972, 0.8368], ["O", 0.5206, 0.0284, 0.9667], ["N", 0.3622, 0.2279, 0.5936], ["O", 0.1271, 0.4388, 0.6407], ["Ca", 0.6225, 0.8304, 0.8713], ["N", 0.2217, 0.7457, 0.9187], ["Si", 0.7758, 0.809, 0.7249], ["Ca", 0.0714, 0.4854, 0.7762], ["O", 0.1643, 0.0486, 0.648], ["O", 0.5868, 0.2457, 0.8135], ["Si", 0.2803, 0.7321, 0.7435], ["Si", 0.4236, 0.3091, 0.7729], ["Si", 0.7248, 0.954, 0.7697], ["O", 0.0419, 0.5454, 0.9603], ["Ca", 0.3732, 0.133, 0.6677], ["N", 0.5472, 0.5132, 0.5965], ["Ca", 0.9155, 0.097, 0.8172], ["Ca", 0.6668, 0.6694, 0.9384], ["Si", 0.5126, 0.1635, 0.954], ["O", 0.1573, 0.8201, 0.9645], ["O", 0.1462, 0.3904, 0.8132], ["O", 0.1479, 0.3359, 0.9594], ["Si", 0.3577, 0.8848, 0.8542], ["O", 0.0882, 0.8715, 0.6853], ["O", 0.8977, 0.8955, 0.6539], ["O", 0.2184, 0.5078, 0.9045], ["O", 0.5312, 0.1391, 0.9227], ["Ca", 0.5366, 0.5051, 0.6711], ["O", 0.9933, 0.2645, 0.6826], ["O", 0.5747, 0.6706, 0.8376], ["Si", 0.2415, 0.3107, 0.8193], ["O", 0.0357, 0.2362, 0.8824], ["N", 0.3266, 0.8872, 0.5877], ["O", 0.6644, 0.8039, 0.5948], ["Ca", 0.1595, 0.4492, 0.8614], ["O", 0.0418, 0.5203, 0.6837], ["O", 0.6924, 0.4043, 0.8691], ["N", 0.1405, 0.1356, 0.8152], ["O", 0.3287, 0.8973, 0.7423], ["O", 0.0061, 0.946, 0.59], ["O", 0.0431, 0.7698, 0.6345], ["Ca", 0.7239, 0.7313, 0.8044], ["Ca", 0.2743, 0.3735, 0.6178], ["Ca", 0.873, 0.9891, 0.6127], ["O", 0.5889, 0.3494, 0.7668], ["Ca", 0.1474, 0.9365, 0.7385], ["O", 0.8237, 0.1934, 0.8505], ["Ca", 0.6573, 0.2072, 0.6336], ["Ca", 0.8243, 0.4907, 0.9447]]}, "structure_after_r2scan": {"lattice_angstrom": [[9.567, 5.524, 0.0], [-9.567, 5.524, 0.0], [0.0, 0.0, 50.428]], "sites_fractional": [["Ga", 0.0016, 0.5072, 0.556], ["Ga", 0.1892, 0.8354, 0.5573], ["Ga", 0.0044, 0.9973, 0.557], ["Ga", 0.1598, 0.3254, 0.5562], ["Ga", 0.3396, 0.6583, 0.5614], ["Ga", 0.3386, 0.1783, 0.5594], ["Ga", 0.5018, 0.4937, 0.5574], ["Ga", 0.6683, 0.8285, 0.5557], ["Ga", 0.4731, 0.9898, 0.5565], ["Ga", 0.6648, 0.3287, 0.5582], ["Ga", 0.8362, 0.6659, 0.549], ["Ga", 0.8161, 0.1513, 0.5573], ["N", 0.1761, 0.6633, 0.5443], ["N", 0.3277, 0.0105, 0.5415], ["N", 0.1666, 0.164, 0.5437], ["N", 0.3334, 0.4939, 0.5447], ["N", 0.5, 0.8309, 0.5457], ["N", 0.5039, 0.3342, 0.5432], ["N", 0.6668, 0.6638, 0.543], ["N", 0.8341, 0.9948, 0.5442], ["N", 0.6535, 0.1559, 0.5445], ["N", 0.8318, 0.4965, 0.543], ["N", 0.0097, 0.8294, 0.5444], ["N", 0.9879, 0.3284, 0.5453], ["Ga", 0.169, 0.6666, 0.5055], ["Ga", 0.333, 0.0027, 0.5042], ["Ga", 0.1683, 0.1667, 0.5054], ["Ga", 0.3332, 0.4997, 0.5059], ["Ga", 0.4988, 0.8328, 0.5059], ["Ga", 0.4996, 0.3326, 0.5053], ["Ga", 0.6644, 0.6657, 0.504], ["Ga", 0.8339, 0.0, 0.5052], ["Ga", 0.6642, 0.1651, 0.5057], ["Ga", 0.8326, 0.497, 0.5042], ["Ga", 0.0043, 0.8355, 0.5048], ["Ga", 0.9982, 0.3323, 0.5058], ["N", 0.0, 0.5, 0.4922], ["N", 0.1667, 0.8333, 0.4922], ["N", 0.0, 0.0, 0.4922], ["N", 0.1667, 0.3333, 0.4922], ["N", 0.3333, 0.6667, 0.4922], ["N", 0.3333, 0.1667, 0.4922], ["N", 0.5, 0.5, 0.4922], ["N", 0.6667, 0.8333, 0.4922], ["N", 0.5, 0.0, 0.4922], ["N", 0.6667, 0.3333, 0.4922], ["N", 0.8333, 0.6667, 0.4922], ["N", 0.8333, 0.1667, 0.4922], ["Ga", 0.0, 0.5, 0.4534], ["Ga", 0.1667, 0.8333, 0.4534], ["Ga", 0.0, 0.0, 0.4534], ["Ga", 0.1667, 0.3333, 0.4534], ["Ga", 0.3333, 0.6667, 0.4534], ["Ga", 0.3333, 0.1667, 0.4534], ["Ga", 0.5, 0.5, 0.4534], ["Ga", 0.6667, 0.8333, 0.4534], ["Ga", 0.5, 0.0, 0.4534], ["Ga", 0.6667, 0.3333, 0.4534], ["Ga", 0.8333, 0.6667, 0.4534], ["Ga", 0.8333, 0.1667, 0.4534], ["N", 0.1667, 0.6667, 0.4407], ["N", 0.3333, 1.0, 0.4407], ["N", 0.1667, 0.1667, 0.4407], ["N", 0.3333, 0.5, 0.4407], ["N", 0.5, 0.8333, 0.4407], ["N", 0.5, 0.3333, 0.4407], ["N", 0.6667, 0.6667, 0.4407], ["N", 0.8333, 1.0, 0.4407], ["N", 0.6667, 0.1667, 0.4407], ["N", 0.8333, 0.5, 0.4407], ["N", 0.0, 0.8333, 0.4407], ["N", 1.0, 0.3333, 0.4407], ["Ga", 0.1667, 0.6667, 0.4019], ["Ga", 0.3333, 1.0, 0.4019], ["Ga", 0.1667, 0.1667, 0.4019], ["Ga", 0.3333, 0.5, 0.4019], ["Ga", 0.5, 0.8333, 0.4019], ["Ga", 0.5, 0.3333, 0.4019], ["Ga", 0.6667, 0.6667, 0.4019], ["Ga", 0.8333, 1.0, 0.4019], ["Ga", 0.6667, 0.1667, 0.4019], ["Ga", 0.8333, 0.5, 0.4019], ["Ga", 0.0, 0.8333, 0.4019], ["Ga", 1.0, 0.3333, 0.4019], ["N", 0.0, 0.5, 0.3892], ["N", 0.1667, 0.8333, 0.3892], ["N", 0.0, 0.0, 0.3892], ["N", 0.1667, 0.3333, 0.3892], ["N", 0.3333, 0.6667, 0.3892], ["N", 0.3333, 0.1667, 0.3892], ["N", 0.5, 0.5, 0.3892], ["N", 0.6667, 0.8333, 0.3892], ["N", 0.5, 0.0, 0.3892], ["N", 0.6667, 0.3333, 0.3892], ["N", 0.8333, 0.6667, 0.3892], ["N", 0.8333, 0.1667, 0.3892], ["Ga", 0.0, 0.5, 0.3504], ["Ga", 0.1667, 0.8333, 0.3504], ["Ga", 0.0, 0.0, 0.3504], ["Ga", 0.1667, 0.3333, 0.3504], ["Ga", 0.3333, 0.6667, 0.3504], ["Ga", 0.3333, 0.1667, 0.3504], ["Ga", 0.5, 0.5, 0.3504], ["Ga", 0.6667, 0.8333, 0.3504], ["Ga", 0.5, 0.0, 0.3504], ["Ga", 0.6667, 0.3333, 0.3504], ["Ga", 0.8333, 0.6667, 0.3504], ["Ga", 0.8333, 0.1667, 0.3504], ["N", 0.1667, 0.6667, 0.3377], ["N", 0.3333, 1.0, 0.3377], ["N", 0.1667, 0.1667, 0.3377], ["N", 0.3333, 0.5, 0.3377], ["N", 0.5, 0.8333, 0.3377], ["N", 0.5, 0.3333, 0.3377], ["N", 0.6667, 0.6667, 0.3377], ["N", 0.8333, 1.0, 0.3377], ["N", 0.6667, 0.1667, 0.3377], ["N", 0.8333, 0.5, 0.3377], ["N", 0.0, 0.8333, 0.3377], ["N", 1.0, 0.3333, 0.3377], ["H", 0.3333, 1.0, 0.3175], ["H", 0.1667, 0.1667, 0.3175], ["H", 0.3333, 0.5, 0.3175], ["H", 0.5, 0.8333, 0.3175], ["H", 0.6667, 0.6667, 0.3175], ["H", 0.6667, 0.1667, 0.3175], ["H", 0.8333, 0.5, 0.3175], ["H", 0.0, 0.8333, 0.3175], ["H", 1.0, 0.3333, 0.3175], ["Ga", 0.0073, 0.5103, 0.9985], ["Ga", 0.1665, 0.839, 0.0017], ["Ga", 0.0012, 0.0028, 0.9986], ["Ga", 0.1659, 0.3348, 0.9959], ["Ga", 0.3339, 0.6728, 0.0012], ["Ga", 0.3368, 0.169, 0.9972], ["Ga", 0.5031, 0.5029, 0.9974], ["Ga", 0.666, 0.8344, 0.9975], ["Ga", 0.4983, 0.9998, 0.0019], ["Ga", 0.6645, 0.3339, 0.0013], ["Ga", 0.833, 0.6732, 0.9999], ["Ga", 0.8326, 0.1676, 0.0068], ["N", 0.1666, 0.6702, 0.0137], ["N", 0.3335, 0.0027, 0.0135], ["N", 0.1698, 0.1725, 0.0111], ["N", 0.3317, 0.5017, 0.0108], ["N", 0.5019, 0.8356, 0.0129], ["N", 0.5006, 0.3374, 0.0126], ["N", 0.6654, 0.6697, 0.0125], ["N", 0.8331, 0.0008, 0.0126], ["N", 0.6669, 0.1687, 0.0143], ["N", 0.8364, 0.5023, 0.0112], ["N", 0.9998, 0.8373, 0.0133], ["N", 0.0014, 0.3389, 0.0109], ["Ga", 0.1668, 0.6674, 0.0519], ["Ga", 0.3329, 0.001, 0.0516], ["Ga", 0.1679, 0.1678, 0.05], ["Ga", 0.3336, 0.4995, 0.0502], ["Ga", 0.5009, 0.8334, 0.0514], ["Ga", 0.4988, 0.334, 0.0509], ["Ga", 0.6657, 0.6665, 0.0508], ["Ga", 0.8332, 0.9973, 0.0516], ["Ga", 0.6652, 0.1669, 0.0528], ["Ga", 0.8342, 0.5009, 0.0508], ["Ga", 0.9997, 0.8339, 0.0515], ["Ga", 0.0032, 0.3364, 0.0513], ["N", 0.0, 0.5, 0.0642], ["N", 0.1667, 0.8333, 0.0642], ["N", 0.0, 0.0, 0.0642], ["N", 0.1667, 0.3333, 0.0642], ["N", 0.3333, 0.6667, 0.0642], ["N", 0.3333, 0.1667, 0.0642], ["N", 0.5, 0.5, 0.0642], ["N", 0.6667, 0.8333, 0.0642], ["N", 0.5, 0.0, 0.0642], ["N", 0.6667, 0.3333, 0.0642], ["N", 0.8333, 0.6667, 0.0642], ["N", 0.8333, 0.1667, 0.0642], ["Ga", 0.0, 0.5, 0.103], ["Ga", 0.1667, 0.8333, 0.103], ["Ga", 0.0, 0.0, 0.103], ["Ga", 0.1667, 0.3333, 0.103], ["Ga", 0.3333, 0.6667, 0.103], ["Ga", 0.3333, 0.1667, 0.103], ["Ga", 0.5, 0.5, 0.103], ["Ga", 0.6667, 0.8333, 0.103], ["Ga", 0.5, 0.0, 0.103], ["Ga", 0.6667, 0.3333, 0.103], ["Ga", 0.8333, 0.6667, 0.103], ["Ga", 0.8333, 0.1667, 0.103], ["N", 0.1667, 0.6667, 0.1157], ["N", 0.3333, 1.0, 0.1157], ["N", 0.1667, 0.1667, 0.1157], ["N", 0.3333, 0.5, 0.1157], ["N", 0.5, 0.8333, 0.1157], ["N", 0.5, 0.3333, 0.1157], ["N", 0.6667, 0.6667, 0.1157], ["N", 0.8333, 1.0, 0.1157], ["N", 0.6667, 0.1667, 0.1157], ["N", 0.8333, 0.5, 0.1157], ["N", 0.0, 0.8333, 0.1157], ["N", 1.0, 0.3333, 0.1157], ["Ga", 0.1667, 0.6667, 0.1545], ["Ga", 0.3333, 1.0, 0.1545], ["Ga", 0.1667, 0.1667, 0.1545], ["Ga", 0.3333, 0.5, 0.1545], ["Ga", 0.5, 0.8333, 0.1545], ["Ga", 0.5, 0.3333, 0.1545], ["Ga", 0.6667, 0.6667, 0.1545], ["Ga", 0.8333, 1.0, 0.1545], ["Ga", 0.6667, 0.1667, 0.1545], ["Ga", 0.8333, 0.5, 0.1545], ["Ga", 0.0, 0.8333, 0.1545], ["Ga", 1.0, 0.3333, 0.1545], ["N", 0.0, 0.5, 0.1672], ["N", 0.1667, 0.8333, 0.1672], ["N", 0.0, 0.0, 0.1672], ["N", 0.1667, 0.3333, 0.1672], ["N", 0.3333, 0.6667, 0.1672], ["N", 0.3333, 0.1667, 0.1672], ["N", 0.5, 0.5, 0.1672], ["N", 0.6667, 0.8333, 0.1672], ["N", 0.5, 0.0, 0.1672], ["N", 0.6667, 0.3333, 0.1672], ["N", 0.8333, 0.6667, 0.1672], ["N", 0.8333, 0.1667, 0.1672], ["Ga", 0.0, 0.5, 0.206], ["Ga", 0.1667, 0.8333, 0.206], ["Ga", 0.0, 0.0, 0.206], ["Ga", 0.1667, 0.3333, 0.206], ["Ga", 0.3333, 0.6667, 0.206], ["Ga", 0.3333, 0.1667, 0.206], ["Ga", 0.5, 0.5, 0.206], ["Ga", 0.6667, 0.8333, 0.206], ["Ga", 0.5, 0.0, 0.206], ["Ga", 0.6667, 0.3333, 0.206], ["Ga", 0.8333, 0.6667, 0.206], ["Ga", 0.8333, 0.1667, 0.206], ["N", 0.1667, 0.6667, 0.2187], ["N", 0.3333, 1.0, 0.2187], ["N", 0.1667, 0.1667, 0.2187], ["N", 0.3333, 0.5, 0.2187], ["N", 0.5, 0.8333, 0.2187], ["N", 0.5, 0.3333, 0.2187], ["N", 0.6667, 0.6667, 0.2187], ["N", 0.8333, 1.0, 0.2187], ["N", 0.6667, 0.1667, 0.2187], ["N", 0.8333, 0.5, 0.2187], ["N", 0.0, 0.8333, 0.2187], ["N", 1.0, 0.3333, 0.2187], ["H", 0.3333, 1.0, 0.2389], ["H", 0.1667, 0.1667, 0.2389], ["H", 0.3333, 0.5, 0.2389], ["H", 0.5, 0.8333, 0.2389], ["H", 0.6667, 0.6667, 0.2389], ["H", 0.6667, 0.1667, 0.2389], ["H", 0.8333, 0.5, 0.2389], ["H", 0.0, 0.8333, 0.2389], ["H", 1.0, 0.3333, 0.2389], ["N", 0.7601, 0.0595, 0.899], ["O", 0.8258, 0.9461, 0.7094], ["Ca", 0.9638, 0.3307, 0.6052], ["O", 0.299, 0.3532, 0.8468], ["Ca", 0.0687, 0.765, 0.8807], ["Ca", 0.5387, 0.4607, 0.8399], ["Si", 0.8694, 0.1206, 0.8733], ["O", 0.0034, 0.0041, 0.9632], ["N", 0.3804, 0.3923, 0.794], ["O", 0.7795, 0.1179, 0.594], ["Ca", 0.9346, 0.6077, 0.7109], ["Ca", 0.6585, 0.1931, 0.8863], ["N", 0.5456, 0.3512, 0.6418], ["Ca", 0.9979, 0.8404, 0.938], ["Ca", 0.8657, 0.1583, 0.7286], ["O", 0.6553, 0.3033, 0.9647], ["Ca", 0.3176, 0.0002, 0.9061], ["Si", 0.3017, 0.6862, 0.8982], ["O", 0.891, 0.0643, 0.7678], ["Ca", 0.34, 0.5311, 0.9422], ["N", 0.67, 0.9288, 0.8014], ["Si", 0.5305, 0.6439, 0.6077], ["Ca", 0.4275, 0.7253, 0.8099], ["N", 0.2948, 0.7218, 0.8652], ["Ca", 0.0229, 0.0711, 0.6843], ["Si", 0.0282, 0.8513, 0.6574], ["O", 0.3139, 0.6654, 0.7688], ["N", 0.3769, 0.6418, 0.5996], ["O", 0.8379, 0.3879, 0.907], ["Ca", 0.673, 0.8452, 0.6723], ["Ca", 0.187, 0.6654, 0.618], ["O", 0.8307, 0.6735, 0.9642], ["Si", 0.9877, 0.3802, 0.6631], ["O", 0.5535, 0.6565, 0.6402], ["Si", 0.6909, 0.3949, 0.7915], ["Si", 0.1841, 0.7025, 0.9509], ["O", 0.8819, 0.0018, 0.8554], ["Ca", 0.291, 0.055, 0.8132], ["Ca", 0.1764, 0.1631, 0.9413], ["O", 0.3138, 0.6915, 0.9646], ["Si", 0.3254, 0.2471, 0.7151], ["O", 0.4262, 0.1828, 0.7091], ["Ca", 0.1275, 0.0997, 0.865], ["N", 0.6697, 0.3401, 0.595], ["Ca", 0.6057, 0.0702, 0.8222], ["O", 0.1275, 0.01, 0.9074], ["O", 0.324, 0.3337, 0.6888], ["O", 0.959, 0.5494, 0.866], ["O", 0.6405, 0.9796, 0.6432], ["O", 0.0022, 0.5389, 0.5924], ["N", 0.6839, 0.7964, 0.7554], ["O", 0.6613, 0.8402, 0.9619], ["O", 0.3733, 0.8935, 0.8195], ["O", 0.7234, 0.5344, 0.808], ["O", 0.8997, 0.7699, 0.7335], ["Ca", 0.1207, 0.1818, 0.7643], ["Ca", 0.8314, 0.5313, 0.6204], ["Ca", 0.1917, 0.9894, 0.6087], ["O", 0.511, 0.9871, 0.8633], ["Si", 0.5254, 0.3434, 0.6075], ["O", 0.3396, 0.6612, 0.7181], ["Ca", 0.4702, 0.6088, 0.745], ["O", 0.3417, 0.1448, 0.7691], ["Ca", 0.5176, 0.8899, 0.6066], ["N", 0.8436, 0.6406, 0.9062], ["O", 0.5057, 0.5145, 0.9614], ["O", 0.1662, 0.1204, 0.721], ["O", 0.8376, 0.3976, 0.7864], ["O", 0.4649, 0.7359, 0.9084], ["O", 0.0714, 0.3344, 0.7428], ["Ca", 0.1701, 0.4477, 0.7064], ["O", 0.6618, 0.0433, 0.7504], ["O", 0.3791, 0.3575, 0.7405], ["Ca", 0.598, 0.9465, 0.9332], ["O", 0.1037, 0.6421, 0.7393], ["O", 0.8596, 0.3546, 0.6435], ["N", 0.249, 0.9636, 0.8586], ["O", 0.1276, 0.3003, 0.5914], ["O", 0.6543, 0.673, 0.7061], ["Ca", 0.4958, 0.0964, 0.7455], ["Si", 0.8264, 0.5055, 0.8876], ["Ca", 0.0004, 0.3337, 0.9198], ["N", 0.3615, 0.163, 0.9607], ["Ca", 0.8329, 0.4075, 0.8351], ["O", 0.5188, 0.0298, 0.9661], ["N", 0.3622, 0.2115, 0.5974], ["O", 0.1236, 0.4408, 0.6429], ["Ca", 0.6119, 0.8381, 0.87], ["N", 0.2185, 0.7508, 0.9184], ["Si", 0.7711, 0.7978, 0.727], ["Ca", 0.0701, 0.4745, 0.7742], ["O", 0.1615, 0.0151, 0.6533], ["O", 0.5932, 0.2621, 0.8112], ["Si", 0.2759, 0.7197, 0.7411], ["Si", 0.4233, 0.3152, 0.7705], ["Si", 0.7161, 0.9541, 0.7692], ["O", 0.0407, 0.5473, 0.9598], ["Ca", 0.3811, 0.167, 0.6646], ["N", 0.532, 0.5014, 0.5954], ["Ca", 0.9139, 0.1128, 0.815], ["Ca", 0.6746, 0.6803, 0.9381], ["Si", 0.5095, 0.1644, 0.9534], ["O", 0.1588, 0.8205, 0.9651], ["O", 0.1378, 0.3928, 0.8126], ["O", 0.1521, 0.34, 0.959], ["Si", 0.347, 0.8873, 0.8523], ["O", 0.0462, 0.8093, 0.6872], ["O", 0.8921, 0.8771, 0.655], ["O", 0.2169, 0.5135, 0.9033], ["O", 0.5283, 0.1415, 0.9221], ["Ca", 0.5434, 0.5084, 0.6722], ["O", 0.9742, 0.2437, 0.6793], ["O", 0.5699, 0.6761, 0.8365], ["Si", 0.2373, 0.3157, 0.816], ["O", 0.0317, 0.2431, 0.8808], ["N", 0.3198, 0.8833, 0.5884], ["O", 0.6575, 0.7942, 0.5937], ["Ca", 0.1648, 0.4556, 0.8595], ["O", 0.0059, 0.4888, 0.6864], ["O", 0.6879, 0.4098, 0.8683], ["N", 0.1362, 0.1401, 0.8122], ["O", 0.3268, 0.8846, 0.7389], ["O", 0.998, 0.9667, 0.5923], ["O", 0.0335, 0.7504, 0.6345], ["Ca", 0.7292, 0.7468, 0.8049], ["Ca", 0.2856, 0.3878, 0.6192], ["Ca", 0.8393, 0.9702, 0.6164], ["O", 0.5922, 0.3699, 0.7648], ["Ca", 0.135, 0.8989, 0.7288], ["O", 0.8172, 0.1998, 0.8493], ["Ca", 0.6634, 0.1862, 0.6286], ["Ca", 0.8214, 0.4929, 0.944]]}, "definitions": "The barrier for holes is the channel's valence edge less the insulator's, and that for electrons is the insulator's conduction edge less the channel's. By our own rule, the glass's valence edge passes over one filled level for every 20 anions, which in oxides usually puts it 0.2 to 0.7 eV under the highest, and with nitrogen can put it further. Its conduction edge passes over up to as many empty levels that are spread over fewer than ten atoms.", "run_times": ["r²SCAN and HSE06 on the channel's crystal (4 atoms): 11 s on 16 vCPUs (Intel Xeon).", "melt, quench and vibrations of the glass with PET-MAD, 6 runs (116 atoms): 1,782 to 2,125 s each on 4 vCPUs (AMD EPYC).", "r²SCAN relaxation of the glass in the DFT code, 6 runs (116 atoms): 128 to 1,029 s each on 16 vCPUs (AMD EPYC, Intel Xeon).", "levels of the glass in the DFT code, once with HSE06 and twice with dielectric-dependent PBE0, 6 runs (116 atoms): 261 to 667 s each on 16 vCPUs (AMD EPYC, Intel Xeon).", "melt and quench of the insulator on the channel with PET-MAD, 10 runs (300 atoms): 845 to 1,968 s each on 16 vCPUs (AMD EPYC, Intel Xeon).", "r²SCAN relaxation of the stack in the DFT code, 10 runs (390 atoms): 412 to 1,618 s each on 16 vCPUs (AMD EPYC, Intel Xeon)."]}